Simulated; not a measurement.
{"formula": "Y7Bi4", "space_group": "C2/m", "property": "magnetic ground state among collinear orders", "method": {"name": "r²SCAN+rVV10", "program": "dft", "known_error": "On metals with no moment on V to Ni or in an f shell in our tests, it told rightly whether a magnet has a net moment or is an antiferromagnet in 4 of 7, gave moments to 7 of 18 that have no magnetic order, and made weak magnets' moments several times too large. Its competing phases and elements may have used any of our builds. Put on one zero, their energies agreed within 0.13 meV per atom in nine of ten, but about one magnetic run in fifty ended in another state."}, "notes": ["The moments are spins alone, and a site's is that within a sphere whose radius is about 0.4 of its atom's shortest bond.", "A label such as Y1 counts that element's sites, in the structure's order.", "The values with spin–orbit coupling rest on a further run, with no atom moved and the spins started along c. All the others leave it out.", "The polarisation is averaged over about 0.1 eV."], "caution": "Some of these results are doubtful; see the notes after them.", "structure": {"cell": {"a": 18.196, "b": 4.348, "c": 17.41, "beta": 105.66}, "sites": [["Y", "2a", 0, 0, 0], ["Y", "2d", 0, 0.5, 0.5], ["Y", "4i", -0.0002, 0, 0.3377], ["Y", "4i", 0.1781, 0, 0.5443], ["Y", "4i", 0.1936, 0, 0.3062], ["Y", "4i", 0.2051, 0, 0.7931], ["Y", "4i", 0.341, 0, 0.0338], ["Y", "4i", 0.4257, 0, 0.8336], ["Bi", "4i", 0.0583, 0, 0.8482], ["Bi", "4i", 0.182, 0, 0.1068], ["Bi", "4i", 0.3699, 0, 0.5977], ["Bi", "4i", 0.3706, 0, 0.34]], "relaxed_in": "r²SCAN+rVV10", "starting_structure": "a calculated one from the Open Quantum Materials Database"}, "values": {"magnetic_order": "ferromagnetic", "kind_of_order_is_decided_in_this_method": false, "net_moment_μB_per_formula_unit": 4.45, "magnetisation_T": 0.16, "site_moments_μB": {"Y1": 0.32, "Y2": 0.29, "Y3": 0.29, "Y4": 0.27, "Y5": 0.32, "Y6": 0.18, "Y7": 0.33, "Y8": 0.35, "Bi2": -0.04, "Bi3": -0.03}, "spin_polarisation_at_fermi_level_percent": 23, "with_spin_orbit": {"sizes_of_spin_moments_μB": {"Y": {"from": 0.18, "to": 0.36}}, "net_spin_moment_μB_per_formula_unit": 4.51}, "without_it_on_the_same_k_points": {"sizes_of_spin_moments_μB": {"Y": {"from": 0.18, "to": 0.35}}, "net_spin_moment_μB_per_formula_unit": 4.47}, "list_of_orders": [{"order": "parallel spins", "energy_meV_per_magnetic_atom": -0.6}, {"order": "parallel spins (0.3 μB on only 6/7 of the Y)", "energy_meV_per_magnetic_atom": 0}, {"order": "spins opposed in none of the Y2–Y5 pairs at 5.68 Å and all of the Y8–Y8 pairs at 5.73 Å (0.3 μB on only 64% of the Y)", "energy_meV_per_magnetic_atom": 1.2}]}, "ground_state": {"method": "r²SCAN+rVV10", "program": "dft", "energy_above_hull_meV_per_atom": 41}, "notes_on_the_results": {"notes": ["By their coarse meshes of k-points, the list's energies can be several meV off.", "The magnetic order is undecided, since the lowest states are too close to rank with confidence. One of them has opposed spins and no net moment, and the values are for another. DFT often gives a metal weak moments that the real one lacks, so this one's may not be real.", "This is the lowest state found from 62 collinear starts. The list's distances and energies, per Y, are from rougher runs with fewer k-points, on the structure relaxed from parallel spins. With the two compared states relaxed and with the full k-points, the best other state lies 2.1 meV per Y higher. The list leaves out further states, from +2.0 up."]}}